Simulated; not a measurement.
{"formula": "Na4Sc3AsS8", "space_group": "R-3m", "property": "effective masses", "method": {"name": "r²SCAN without spin–orbit coupling or phonons, as the bare bands' conductivity masses, averaged over each edge's carriers at 300 K", "program": "The DFT code and BoltzTraP2 26.3.1", "known_error": "In our tests against HSE06 with spin–orbit coupling, r²SCAN's mean masses were 8% off for the electrons of 12 semiconductors and 13% off for the holes of nine, which were mostly too light."}, "notes": ["A carrier's mass is the harmonic mean over directions.", "The distance to the next band is the least at one k-point, among the states within 0.1 eV of the edge.", "The calculated cell is nearly 4 copies of a smaller one. That folds the bands, so the next band can be the same one, brought from another wavevector.", "The remaining notes are on the crystal's structure and ground state.", "The gap in r²SCAN is typically 20 to 30% too narrow, by our tests."], "structure": {"cell": {"a": 7.529, "c": 19.661}, "sites": [["Na", "3a", 0, 0, 0], ["Na", "9e", 0.5, 0, 0], ["Sc", "9d", 0.5, 0, 0.5], ["As", "3b", 0, 0, 0.5], ["S", "6c", 0, 0, 0.2393], ["S", "18h", 0.166, 0.834, 0.5719]], "relaxed_in": "r²SCAN", "starting_structure": "a calculated one from the Alexandria database"}, "values": {"electron_mass_mₑ": 1.1, "electron_masses_by_direction_mₑ": {"in the ab plane": 0.96, "along c": 1.4}, "electron_density_of_states_mass_mₑ": 1.8, "effective_density_of_conduction_states_at_300_K_per_cm3": 6.2e+19, "distance_to_the_next_conduction_band_eV": 0.0, "hole_mass_mₑ": 1.2, "hole_masses_by_direction_mₑ": {"in the ab plane": 0.86, "along c": 5.8}, "hole_density_of_states_mass_mₑ": 5.7, "effective_density_of_valence_states_at_300_K_per_cm3": 3.4e+20, "distance_to_the_next_valence_band_eV": 0.61}, "ground_state": {"method": "r²SCAN", "program": "dft", "energy_above_hull_meV_per_atom": 29, "magnetic_order": "none"}, "notes_on_the_results": {"notes": ["Two bands meet at the conduction bottom, to within 5 meV."]}, "run_times": {"this_property": ["r²SCAN single point with band energies, 2 runs (16 atoms, 3×3×3 k-mesh): 4 s (bands at 1 k-point) and 7 s (bands at 28 k-points) on 4 vCPUs (AMD EPYC).", "r²SCAN single point with band energies, 4 runs (16 atoms, 3×3×3 k-mesh): from 8 s (bands at 256 k-points) to 22 s (bands at 320 k-points) on 16 vCPUs, summing to 51 s.", "BoltzTraP2, band interpolation and Boltzmann transport (16 atoms, 5 bands, 424 irreducible k-points): 4 s on 4 vCPUs (AMD EPYC).", "Together these used 15 vCPU-minutes."]}}